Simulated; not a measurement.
{"stack_from_the_bottom_up": "MoSi2(110) | 1 atomic plane of TiN(001) | MoSi2(110)", "subject": "The electrical resistance and the adhesion of a thin crystalline layer between two conductors, as at the floor of a via in a chip's wiring.", "series": ["Conductors on both sides of 1 atomic plane of TiN(001) (what changes is the conductor, and with it the match of the lattices)", "Films of TiN(001) between two crystals of MoSi2(110) (what changes is the film's thickness)"], "method": {"structure": "Plane-wave PAW r²SCAN in our DFT code, at 0 K, with a smooth cutoff centred on 510 eV and no spin–orbit coupling. The slab has 204 atoms and 107 Å², with vacuum beyond it and a dipole correction. Its crystals share one plane lattice, at which each bulk was relaxed along the normal. Each lead's outer planes keep that bulk's spacing, and the upper ones move as one block. The rest was relaxed with 10 k-points in the plane and 0.2 eV of Gaussian smearing, without spin.", "search": "The learned potentials PET-MAD-XS and PET-MAD proposed forms, in 495 relaxations and short anneals. Those varied each crystal's translation and twin, and the number of each lead's atoms at its face (by whole formula units), which come from or go to its bulk. 2 of 2 independent searches ended within 0.01 J/m² of PET-MAD's lowest. r²SCAN relaxed 4 forms, and the lowest that kept both leads' crystals whole is given. The faces, their terminations and orientation, and the repeat were chosen, and not searched. The interfaces were kept sharp, so mixing and reaction weren't tried.", "resistance": "Landauer transmission at zero bias between two semi-infinite perfect crystals, from plane-wave PAW DFT in our DFT code, in r²SCAN, PBEsol and LAK (the meta-GGA of Lebeda, Aschebrock and Kümmel), all on one structure. The junction's potential comes from a slab of 384 atoms, with about 15 Å or more of each crystal, k-points that span 38 Å or more, a Gaussian smearing of 0.1 eV and no search for lower electronic states. Each crystal's potential comes from a bulk run of its own. The plane waves fade out smoothly around 510 eV in r²SCAN, 480 eV in PBEsol and 570 eV in LAK. The conductance per area, G, is averaged over the electrons' energies at 300 K, with the atoms at rest, and is summed over 50 inequivalent k-points in r²SCAN, on a fixed mesh of 12×8. With G₁ and G₂ the perfect crystals' ballistic conductances, the specific resistance is 1/G − (1/G₁ + 1/G₂)/2, a formula that takes the arriving electrons' directions to be randomised. 1 fΩ m² is 10⁻¹⁵ Ω m².", "adhesion": "The work of adhesion parts two materials. A bare lead is left with a perfect, pure face, for which any atoms come from or go to its bulk, and a film stays on its other side. Each half keeps the stack's plane lattice, and was shaken and relaxed by r²SCAN, with no search for reconstructions. The energies are single points with 18 k-points and 0.15 eV of smearing, extrapolated to none, each with a search for lower electronic states, which tries other magnetic orders in r²SCAN only. PBEsol and RPBE use r²SCAN's structures, scaled evenly to their own mean volume of the two leads."}, "checks_and_errors": {"resistance": "This method missed its lab check. On sharp joins of 27 pairs of elemental metals, the main method differed from the resistances measured in cold, mostly sputtered multilayers by a factor of 1.8 on average, with 16 too high, and several off by over threefold. A magnet counted by a quarter of the sum of its two spins' resistances. Without the 4 pairs that mix most in those samples the mean factor was 1.6. Where two pairs' measurements differ by over 75%, it ordered them rightly 83% of the time. Through a layer of h-BN it was many orders of magnitude under the one measurement, whose transferred sheet may not have been in clean contact. We found no usable measurement for a conducting liner, a residue or a compound's join. As a second code, SIESTA with TBtrans repeated 88 of our smaller junctions in PBEsol, on the same structures and by the same formula. Of those, 53 had a liner or residue, and 81 were drawn at random. It gave no result on 2 more. It hadn't finished 2 more. Our DFT code's whole resistance differed from SIESTA's by a median 1.9%, and by at most 17%.", "adhesion": "Works of adhesion missed our lab check, on 12 similar pairs, nearly all with Cu. Clean cells at 0 K differed from the measurements, most of which were made hot, by 99% of their size on average (10 too high).", "our_tests_of_these_stacks": "In 12 stacks, longer leads with refined k-points moved the resistance by under 4%, but by 9% through graphene. In eight, denser k-points moved the work by under 1%. Relaxing 4 Å more of each lead moved the work by up to 3%, and the resistance by up to 4% in six joins and by 5, 9 and 21% through three crystalline films. In 11 such stacks drawn at random, a search of twice the effort from another seed found a form over 0.01 J/m² lower once, by 0.08 J/m². The match matters more: Mo(001) | TiN(001) | Mo(001) had about three times the resistance and twice the adhesion with Mo[100] along TiN[110], atom for atom, as with their cube axes aligned, at 8:9 cells. ", "limits": "The film has no vacancies or grain boundaries, and its atoms are at rest, so it lacks a real film's own resistivity, and its resistance needn't rise with its thickness. A real liner is often amorphous, off its formula or oxidised. A small repeat has no widely spaced misfit dislocations, and fixes the crystals' orientation and strain."}, "layers_in_r²SCAN": {"lower MoSi2": {"crystal": "C11b", "surface_cells": 6, "principal_strains_in_the_plane_percent": [1.3, -0.9], "strain_along_the_normal_percent": 0.0}, "TiN": {"crystal": "rock salt", "surface_cells": 12, "principal_strains_in_the_plane_percent": [1.8, -2.5], "height_from_its_lowest_atom_to_its_highest_A": 1.38, "mean_and_largest_distance_of_an_atom_from_its_crystal's_site_A": [0.36, 0.75], "least_angle_between_its_closest_rows_of_metal_or_Si_atoms_and_those_of_the_crystal_below_deg": 3}, "upper MoSi2": {"crystal": "C11b", "surface_cells": 6, "principal_strains_in_the_plane_percent": [1.3, -0.9], "strain_along_the_normal_percent": 0.0, "least_angle_between_its_closest_rows_of_metal_or_Si_atoms_and_those_of_the_crystal_below_deg": 3}, "atoms_added_to_the_lower_and_the_upper_lead's_perfect_face": [0, 0]}, "resistance": {"by_method": {"r²SCAN": {"specific_resistance_fOhm_m2": 15.1, "conductance_per_fOhm_m2": 0.04136, "perfect_crystal's_ballistic_conductance_per_fOhm_m2": 0.111, "percent_of_channels_reflected": 62.6, "change_in_the_resistance_on_every_other_k_point_percent": 5.2}, "PBEsol": {"specific_resistance_fOhm_m2": 13.5, "conductance_per_fOhm_m2": 0.04557, "perfect_crystal's_ballistic_conductance_per_fOhm_m2": 0.118, "percent_of_channels_reflected": 61.5, "change_in_the_resistance_on_every_other_k_point_percent": -0.4}, "LAK": {"specific_resistance_fOhm_m2": 17.8, "conductance_per_fOhm_m2": 0.0364, "perfect_crystal's_ballistic_conductance_per_fOhm_m2": 0.104, "percent_of_channels_reflected": 65.0, "program's_estimate_of_the_k_sum's_error_in_the_conductance_percent": 1.0}}, "range_across_methods_as_percent_of_their_mean": 28.2, "what_it_adds_to_a_via_of_10_by_10_nm_in_r²SCAN_ohm": 151}, "adhesion": {"lower MoSi2 | TiN": {"work_of_adhesion_J_m2": {"r²SCAN": 1.86, "PBEsol": 2.19, "RPBE": 1.42}, "work_functions_of_the_parted_faces_in_r²SCAN_eV": {"lower half": 4.13, "upper half": 3.41}}, "TiN | upper MoSi2": {"work_of_adhesion_J_m2": {"r²SCAN": 1.82, "PBEsol": 2.16, "RPBE": 1.38}, "work_functions_of_the_parted_faces_in_r²SCAN_eV": {"lower half": 3.66, "upper half": 4.13}}}, "other_low_forms": [{"r²SCAN_energy_over_the_given_form_J_m2": 0.012, "r²SCAN_specific_resistance_fOhm_m2": 12.1, "doubts": ["Some of these results are doubtful; see the notes after them."], "notes_on_the_results": {"doubts": ["In r²SCAN: a crystal has few channels. "]}}], "with_copper_for_comparison": {"Cu(111) | 1 atomic plane of TiN(001) | Cu(111)": {"specific_resistance_fOhm_m2": {"r²SCAN": 0.858, "PBEsol": 0.84, "LAK": 0.889}, "least_work_of_adhesion_J_m2": {"r²SCAN": 1.67, "PBEsol": 1.84, "RPBE": 1.1}}}, "bonds_and_charges_in_r²SCAN": {"lower MoSi2 | TiN": {"spacing_of_the_two_first_layers_A": 2.48, "their_ranges_of_heights_A": [0.61, 1.38], "pairs_of_the_two_materials": {"Si-N": {"shortest_A": 1.83, "within_2.18_A": {"per_nm2": 1.9, "mean_A": 1.87}}, "Si-Ti": {"shortest_A": 2.5, "within_3.07_A": {"per_nm2": 16.9, "mean_A": 2.77}}, "Mo-N": {"shortest_A": 2.25, "within_2.59_A": {"per_nm2": 5.6, "mean_A": 2.37}}, "Mo-Ti": {"shortest_A": 2.83, "within_3.48_A": {"per_nm2": 14.1, "mean_A": 3.07}}}, "atoms_at_the_interface": {"lower MoSi2": {"Si": {"atoms": 12, "mean_bader_charge_e": -0.12}, "Mo": {"atoms": 6, "mean_bader_charge_e": 0.25}}, "TiN": {"Ti": {"atoms": 12, "mean_bader_charge_e": 1.67}, "N": {"atoms": 12, "mean_bader_charge_e": -1.71}}}}, "TiN | upper MoSi2": {"spacing_of_the_two_first_layers_A": 2.46, "their_ranges_of_heights_A": [1.38, 0.52], "pairs_of_the_two_materials": {"N-Si": {"shortest_A": 1.82, "within_2.18_A": {"per_nm2": 2.8, "mean_A": 1.9}}, "N-Mo": {"shortest_A": 2.19, "within_2.59_A": {"per_nm2": 4.7, "mean_A": 2.27}}, "Ti-Si": {"shortest_A": 2.48, "within_3.07_A": {"per_nm2": 15.9, "mean_A": 2.78}}, "Ti-Mo": {"shortest_A": 2.77, "within_3.48_A": {"per_nm2": 15.0, "mean_A": 3.06}}}, "atoms_at_the_interface": {"TiN": {"Ti": {"atoms": 12, "mean_bader_charge_e": 1.67}, "N": {"atoms": 12, "mean_bader_charge_e": -1.71}}, "upper MoSi2": {"Mo": {"atoms": 6, "mean_bader_charge_e": 0.22}, "Si": {"atoms": 12, "mean_bader_charge_e": -0.06}}}}, "the leads' deeper relaxed planes": {"lower MoSi2": {"Si": {"atoms": 24, "mean_bader_charge_e": -0.08}, "Mo": {"atoms": 12, "mean_bader_charge_e": 0.16}}, "upper MoSi2": {"Mo": {"atoms": 12, "mean_bader_charge_e": 0.16}, "Si": {"atoms": 24, "mean_bader_charge_e": -0.08}}}, "net_bader_charge_e_per_nm2": {"lower MoSi2": 0.0, "TiN": -0.5, "upper MoSi2": 0.5}}, "notes": ["The TiN is buckled or distorted, with its atoms 0.4 Å from its crystal's sites on average, and up to 0.8 Å.", "In r²SCAN, PBEsol and LAK: a crystal has few channels. "], "structure": {"about": "The relaxed slab. Its first 36 atoms and its next 36 are perfect crystal, which the lower and the upper lead continue.", "cell_A": [[9.0158, 0.0, 0.0], [-2.5246, 11.8267, 0.0], [0.0, 0.0, 37.0]], "atoms_A": [["Si", 6.564, 9.206, 8.764], ["Si", 6.745, 1.321, 8.764], ["Si", 4.401, 5.264, 8.764], ["Si", 2.056, 9.206, 8.764], ["Si", 2.237, 1.321, 8.764], ["Si", -0.107, 5.264, 8.764], ["Si", 4.254, 10.505, 8.764], ["Si", 4.435, 2.621, 8.764], ["Si", 2.091, 6.563, 8.764], ["Si", -0.254, 10.505, 8.764], ["Si", -0.073, 2.621, 8.764], ["Si", 6.598, 6.563, 8.764], ["Mo", 4.327, 7.884, 8.764], ["Mo", 4.508, 0.0, 8.764], ["Mo", 2.164, 3.942, 8.764], ["Mo", -0.18, 7.884, 8.764], ["Mo", 0.0, 0.0, 8.764], ["Mo", 6.672, 3.942, 8.764], ["Si", 5.392, 11.177, 6.5], ["Si", 5.573, 3.292, 6.5], ["Si", 3.229, 7.235, 6.5], ["Si", 0.884, 11.177, 6.5], ["Si", 1.065, 3.292, 6.5], ["Si", -1.279, 7.235, 6.5], ["Si", 5.607, 0.65, 6.5], ["Si", 3.263, 4.592, 6.5], ["Si", 0.919, 8.534, 6.5], ["Si", 1.099, 0.65, 6.5], ["Si", 7.771, 4.592, 6.5], ["Si", 5.426, 8.534, 6.5], ["Mo", 3.155, 9.856, 6.5], ["Mo", 3.336, 1.971, 6.5], ["Mo", 0.992, 5.913, 6.5], ["Mo", -1.352, 9.856, 6.5], ["Mo", 7.844, 1.971, 6.5], ["Mo", 5.5, 5.913, 6.5], ["Mo", 4.089, 10.61, 27.291], ["Mo", 4.269, 2.725, 27.291], ["Mo", 1.925, 6.668, 27.291], ["Mo", -0.419, 10.61, 27.291], ["Mo", -0.239, 2.725, 27.291], ["Mo", 6.433, 6.668, 27.291], ["Si", 6.54, 1.404, 27.291], ["Si", 4.196, 5.346, 27.291], ["Si", 1.852, 9.289, 27.291], ["Si", 2.032, 1.404, 27.291], ["Si", -0.312, 5.346, 27.291], ["Si", 6.36, 9.289, 27.291], ["Si", 8.85, 0.104, 27.291], ["Si", 6.506, 4.047, 27.291], ["Si", 4.162, 7.989, 27.291], ["Si", 4.342, 0.104, 27.291], ["Si", 1.998, 4.047, 27.291], ["Si", -0.346, 7.989, 27.291], ["Mo", 5.261, 8.639, 29.555], ["Mo", 5.441, 0.754, 29.555], ["Mo", 3.097, 4.696, 29.555], ["Mo", 0.753, 8.639, 29.555], ["Mo", 0.933, 0.754, 29.555], ["Mo", 7.605, 4.696, 29.555], ["Si", 5.188, 11.26, 29.555], ["Si", 5.368, 3.375, 29.555], ["Si", 3.024, 7.317, 29.555], ["Si", 0.68, 11.26, 29.555], ["Si", 0.86, 3.375, 29.555], ["Si", -1.484, 7.317, 29.555], ["Si", -1.518, 9.96, 29.555], ["Si", 7.678, 2.076, 29.555], ["Si", 5.334, 6.018, 29.555], ["Si", 2.99, 9.96, 29.555], ["Si", 3.17, 2.076, 29.555], ["Si", 0.826, 6.018, 29.555], ["Si", 1.163, 3.182, 15.573], ["Si", -1.337, 7.22, 15.895], ["Si", 5.41, 11.234, 15.606], ["Si", 5.554, 3.326, 15.324], ["Si", 3.149, 7.336, 15.546], ["Si", 0.871, 11.182, 15.792], ["Si", 7.693, 4.689, 15.518], ["Si", 5.364, 8.5, 15.492], ["Si", 5.689, 0.666, 15.286], ["Si", 3.258, 4.583, 15.459], ["Si", 0.937, 8.478, 15.472], ["Si", 1.199, 0.612, 15.645], ["Mo", 7.802, 2.035, 15.563], ["Mo", 5.425, 5.889, 15.531], ["Mo", 3.131, 9.925, 15.525], ["Mo", 3.434, 1.98, 15.548], ["Mo", 0.957, 5.895, 15.592], ["Mo", -1.349, 9.796, 15.556], ["Si", -0.112, 5.274, 13.322], ["Si", 6.571, 9.201, 13.326], ["Si", 6.778, 1.338, 13.235], ["Si", 4.387, 5.282, 13.277], ["Si", 2.043, 9.229, 13.312], ["Si", 2.24, 1.295, 13.318], ["Si", 6.596, 6.591, 13.32], ["Si", 4.266, 10.509, 13.321], ["Si", 4.421, 2.613, 13.238], ["Si", 2.069, 6.568, 13.334], ["Si", -0.246, 10.491, 13.324], ["Si", -0.051, 2.63, 13.316], ["Mo", 6.688, 3.958, 13.255], ["Mo", 4.313, 7.888, 13.293], ["Mo", 4.498, 0.009, 13.255], ["Mo", 2.16, 3.924, 13.292], ["Mo", -0.184, 7.879, 13.287], ["Mo", 0.013, 0.006, 13.329], ["Si", -1.282, 7.236, 11.026], ["Si", 5.397, 11.172, 11.037], ["Si", 5.572, 3.298, 11.004], ["Si", 3.219, 7.239, 11.024], ["Si", 0.877, 11.171, 11.013], ["Si", 1.064, 3.291, 11.022], ["Si", 5.426, 8.539, 11.036], ["Si", 5.605, 0.642, 11.026], ["Si", 3.259, 4.595, 11.021], ["Si", 0.913, 8.532, 11.055], ["Si", 1.104, 0.648, 11.034], ["Si", 7.782, 4.604, 11.012], ["Mo", 5.499, 5.916, 11.029], ["Mo", 3.157, 9.854, 11.029], ["Mo", 3.33, 1.975, 11.017], ["Mo", 0.994, 5.907, 11.028], ["Mo", -1.358, 9.861, 11.035], ["Mo", 7.852, 1.971, 11.024], ["Ti", 6.026, 3.806, 17.828], ["Ti", 2.83, 3.596, 18.005], ["Ti", -0.118, 3.766, 17.727], ["Ti", 6.081, 6.708, 18.254], ["Ti", 3.012, 6.407, 17.906], ["Ti", -0.042, 6.684, 18.324], ["Ti", 5.821, 9.638, 17.769], ["Ti", 2.946, 9.372, 18.338], ["Ti", 0.024, 9.674, 18.028], ["Ti", 8.85, 0.699, 17.904], ["Ti", 5.845, 0.815, 17.773], ["Ti", 2.923, 0.815, 18.407], ["N", 4.638, 5.276, 17.755], ["N", 1.355, 5.285, 17.797], ["N", 7.518, 5.128, 18.243], ["N", 4.581, 8.194, 18.378], ["N", 1.38, 8.197, 18.341], ["N", -1.442, 8.316, 17.44], ["N", 4.781, 11.263, 18.415], ["N", 1.697, 10.869, 17.398], ["N", -1.36, 11.087, 18.78], ["N", 7.395, 2.171, 17.769], ["N", 4.274, 2.183, 17.667], ["N", 1.195, 2.215, 18.614], ["Mo", 3.119, 4.688, 20.651], ["Mo", 0.801, 8.604, 20.509], ["Mo", 0.936, 0.782, 20.443], ["Mo", 7.628, 4.682, 20.382], ["Mo", 5.228, 8.614, 20.511], ["Mo", 5.411, 0.751, 20.633], ["Si", 3.053, 7.242, 20.63], ["Si", 0.789, 11.174, 20.489], ["Si", 0.914, 3.339, 20.247], ["Si", -1.52, 7.427, 20.449], ["Si", 5.072, 11.302, 20.211], ["Si", 5.38, 3.35, 20.493], ["Si", 5.31, 5.987, 20.622], ["Si", 2.977, 10.006, 20.732], ["Si", 3.219, 2.137, 20.544], ["Si", 0.907, 5.898, 20.587], ["Si", -1.577, 9.996, 20.311], ["Si", 7.62, 2.055, 20.519], ["Mo", 4.274, 2.721, 22.796], ["Mo", 1.91, 6.67, 22.8], ["Mo", -0.428, 10.605, 22.727], ["Mo", -0.246, 2.731, 22.761], ["Mo", 6.452, 6.668, 22.755], ["Mo", 4.101, 10.598, 22.821], ["Si", 4.207, 5.334, 22.81], ["Si", 1.838, 9.276, 22.8], ["Si", 2.019, 1.401, 22.716], ["Si", -0.316, 5.33, 22.733], ["Si", 6.364, 9.314, 22.736], ["Si", 6.553, 1.398, 22.765], ["Si", 6.513, 4.035, 22.719], ["Si", 4.175, 7.993, 22.779], ["Si", 4.32, 0.106, 22.774], ["Si", 1.989, 4.018, 22.759], ["Si", -0.356, 7.986, 22.728], ["Si", 8.842, 0.111, 22.703], ["Mo", 5.44, 0.756, 25.044], ["Mo", 3.092, 4.698, 25.043], ["Mo", 0.747, 8.639, 25.038], ["Mo", 0.934, 0.75, 25.026], ["Mo", 7.603, 4.702, 25.03], ["Mo", 5.275, 8.632, 25.033], ["Si", 5.377, 3.372, 25.03], ["Si", 3.029, 7.317, 25.043], ["Si", 0.671, 11.26, 25.012], ["Si", 0.857, 3.371, 25.024], ["Si", -1.476, 7.321, 25.029], ["Si", 5.201, 11.268, 25.041], ["Si", 7.681, 2.076, 25.003], ["Si", 5.34, 6.016, 25.032], ["Si", 2.993, 9.965, 25.024], ["Si", 3.164, 2.07, 25.021], ["Si", 0.818, 6.01, 25.03], ["Si", -1.52, 9.962, 25.011]]}, "run_times": ["r²SCAN relaxation of a bulk crystal, in our DFT code (3 atoms): 16 s on 16 vCPUs (AMD EPYC).", "r²SCAN relaxation of a bulk crystal, in our DFT code (2 atoms): 6 s on 8 vCPUs (AMD EPYC).", "r²SCAN relaxation of the bulk crystals on their common plane lattice, in our DFT code (3 atoms): 89 s on 16 vCPUs (AMD EPYC).", "search for the stack's forms with the learned potentials PET-MAD-XS and PET-MAD, 2 runs (204 atoms): 1,048 to 1,312 s each on 16 vCPUs (Intel Xeon).", "r²SCAN relaxation of the stack, in our DFT code, 4 runs (201 to 204 atoms): 43 to 77 s each on one H100.", "r²SCAN single point of a strained bulk crystal, in our DFT code (3 atoms): 115 s on 16 vCPUs (Intel Xeon).", "r²SCAN single point, in our DFT code, 3 runs (114 to 204 atoms): 89 to 95 s each on one H100.", "r²SCAN relaxation of one of the parted halves, in our DFT code, 2 runs (90 atoms): 154 to 401 s each on 16 vCPUs (AMD EPYC, Intel Xeon).", "r²SCAN single point, in our DFT code, 2 runs (90 atoms): 1,238 to 1,242 s each on 16 vCPUs (AMD EPYC).", "PBEsol relaxation of a bulk crystal, in our DFT code (3 atoms): 18 s on 16 vCPUs (AMD EPYC).", "PBEsol single point, in our DFT code, 2 runs (90 atoms): 435 to 563 s each on 16 vCPUs (AMD EPYC, Intel Xeon).", "RPBE relaxation of a bulk crystal, in our DFT code (3 atoms): 26 s on 16 vCPUs (AMD EPYC).", "RPBE single point, in our DFT code, 2 runs (90 atoms): 522 to 579 s each on 16 vCPUs (AMD EPYC, Intel Xeon).", "r²SCAN relaxation of one of the parted halves, in our DFT code (114 atoms): 621 s on 32 vCPUs (Intel Xeon).", "PBEsol single point, in our DFT code, 3 runs (114 to 204 atoms): 30 to 46 s each on one H100.", "RPBE single point, in our DFT code, 3 runs (114 to 204 atoms): 29 to 45 s each on one H100.", "r²SCAN relaxation of one of the parted halves, in our DFT code (114 atoms): 23 s on one H100.", "r²SCAN single point, in our DFT code (114 atoms): 1,484 s on 32 vCPUs (Intel Xeon).", "r²SCAN transmission in our DFT code, 2 runs (384 atoms): 181 to 206 s each on one H100.", "PBEsol transmission in our DFT code (384 atoms): 146 s on one H100.", "LAK transmission in our DFT code, 2 runs (384 atoms): 205 to 1,121 s each on one H100."]}